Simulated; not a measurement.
{"step": "As• + NH₃ → As–NH₂ + H", "site": "a dangling bond on As, backed by two Ga and one In", "place": "1.0 Å into the In₀.₅Ga₀.₅As from interface 1, the upper (110) face of In₀.₅Ga₀.₅As under Al₂O₃", "stack": "Al₂O₃ on In₀.₅Ga₀.₅As(110)", "series": ["a molecule that passivates one dangling bond and frees an H atom (at H112, a dangling bond on As, backed by two Ga and one In) in a stack of Al₂O₃ on In₀.₅Ga₀.₅As(110), by the molecule", "the step X• + NH₃ → X–NH₂ + H (X is the site's own atom), at the dangling bonds in a stack of Al₂O₃ on In₀.₅Ga₀.₅As(110)"], "model": "The clean cell has 262 atoms and is 11.8 × 12.5 Å in the plane. It repeats 18 Å of In₀.₅Ga₀.₅As and 12 Å of amorphous Al₂O₃, with no vacuum. The cell is a periodic stack of 18 Å of In₀.₅Ga₀.₅As(110), at its own r²SCAN lattice in the plane, and 12 Å of amorphous Al₂O₃, of about 3.2 g/cm³. The alloy is ordered, with In and Ga in alternate (110) planes, and Ga in the outer ones. The channel's two faces have 8 Ga–O, 4 As–Al, 2 Ga–H and 2 As–H bonds. The film has just enough oxygen to close every shell. The learned potentials NEP89 and PET-MAD melted the film and cooled it over about 110 ps, with restraints that kept the faces' chosen bonds, the layers and a small dipole, and kept it from crystallising. It was chosen from several such quenches for a clean gap and a weak field in the channel, in r²SCAN. r²SCAN made and undid 12 defects in it, to let it settle, and relaxed its atoms and its period. A real interface has many local structures, and this is only one model. Its faces' As was allowed to bond to the film's metal but not to O, which sets a large dipole. Six As and two Ga atoms there are threefold. In HSE06 the film's bands, and probably its defects' levels with them, lie 1.5 eV lower against the channel than on a cation-terminated (001) face, and the barrier for electrons is 1.2 eV in place of 2.8. Measured barriers are nearer the latter.", "method": "Plane-wave PAW DFT in our DFT code, with waves that fade out about a cutoff of 510 eV and end at 561, the one k-point (¼, ¼, ¼) and 0.01 eV of Gaussian smearing. A model of springs sketched routes for this step, with its possible partners and the sides from which they meet. A learned potential followed those, and proposed 4 routes. The meta-GGA r²SCAN took a single point at each one's top, and relaxed the ends of the lowest 3, with all atoms free in a fixed lattice. It ran a climbing-image nudged elastic band of five inner images on 2 of them, and the one with about the lowest top is given, with a preference for the named bonds and for low ends. The screened hybrid HSE06 then relaxed that route's ends and band again. The values in the double range-separated hybrid HISS and the long-range corrected hybrid LC-ωPBE are single points on HSE06's structures. The values in r²SCAN+rVV10 and the GGA RPBE are single points on r²SCAN's structures. The periodic images of each stage's fitted dipole are removed by this study's own model of layered dielectrics. Every functional's start, top and end were solved with a search for lower electronic states. This is one step at one site of one model, and another mechanism can be lower. The energies have no vibrations, tunnelling or temperature.", "known_errors": "Against 10 measured activation energies of H₂'s reaction with dangling bonds and of the H's loss, with zero-point terms, HSE06 was 0.35 eV off on average (16% of their size). That missed our marks, but beat predicting no change between like cases. The others' mean misses were: HISS 0.36 eV (17%), r²SCAN 0.39 eV (18%). At the Si and Ge of a channel, its barriers counted from H₂ in the gas were on average 0.33 eV too low (21%), and its energies to free an H atom 0.48 eV too high (18%). Some of the measured barriers count from H₂ dissolved in the oxide, which could move that first error by 0.1 eV (6%) either way. Those are all in Si, SiGe, SiC or SiO₂, and no other material's, passivant's or step's energy was checked. In 162 cases drawn at random, a wider search from another seed found a top over 0.1 eV lower in r²SCAN for 11, by up to 1.05 eV (65% of its barrier). In 124 cases, VASP's r²SCAN barrier on the same structures differed by 0.01 eV on average (0.9%). A site alone was relaxed once from the clean stack's structure, with no search for lower forms. ", "notes": ["In HSE06 and r²SCAN the H that is given off ends bonded to Al163, and not as a free atom.", "In HSE06 and r²SCAN the program warned that an end may lie above its minimum, which would make the barrier from it too low.", "In HSE06 the path passes a well of at least 0.55 eV, so it is more than one step, and only one of its tops was climbed.", "In HSE06 the path dips at least 0.55 eV under its start on that side of the top, so the barrier from that dip is higher.", "In r²SCAN the path passes a well of at least 0.69 eV, so it is more than one step, and only one of its tops was climbed.", "In r²SCAN the path dips at least 0.69 eV under its start on that side of the top, so the barrier from that dip is higher.", "In HSE06, HISS, LC-ωPBE, r²SCAN, r²SCAN+rVV10 and RPBE the start has spin or a change of bonds elsewhere in the stack. Its energy then depends on this thin cell, so no barrier or reaction energy uses it."], "conventions": "The reaction energy is the end's less the start's. Each is this route's own local minimum, with the reactants or the products side by side, and their lowest form can lie well under it. Atoms keep their numbers in the clean stack, but for added ones and the site's own H, which follow those, and z runs across the layers. Each near atom is given in one periodic image, so a bond may cross the cell's edge. An IAO charge is an atom's charge in our DFT code's intrinsic atomic orbitals.", "bonds_in_HSE06": {"broken": ["As108–Al163", "Al225–O246", "N263–H266"], "formed": ["As103–N263", "Al163–H266"]}, "reverse_barrier_eV": {"HSE06": 0.87, "HISS": 1.02, "LC-ωPBE": 1.16, "r²SCAN": 0.85, "r²SCAN+rVV10": 0.83, "RPBE": 0.73}, "eV over the neutral dangling bond alone and NH₃ in the gas": {"top": {"r²SCAN": 1.92, "r²SCAN+rVV10": 1.63, "RPBE": 2.89}, "end": {"r²SCAN": 1.07, "r²SCAN+rVV10": 0.8, "RPBE": 2.16}}, "paths": {"HSE06": {"distance_along_it_angstrom": [0.0, 1.52, 2.55, 4.06, 5.65, 6.67, 8.33], "uncorrected_energy_eV": [0.0, -0.55, -0.54, 0.44, 1.49, 1.68, 0.82], "lengths_angstrom": {"As103–N263": [3.05, 3.64, 3.48, 2.87, 2.07, 2.0, 2.0], "As108–Al163": [2.56, 2.56, 2.56, 2.55, 2.53, 2.54, 3.01], "Al163–H266": [5.3, 4.78, 4.33, 3.92, 3.56, 2.72, 1.62], "Al225–O246": [2.27, 2.28, 2.4, 2.45, 2.67, 2.69, 2.71], "N263–H266": [1.06, 2.6, 3.01, 2.95, 2.46, 3.21, 4.06]}}, "r²SCAN": {"distance_along_it_angstrom": [0.0, 1.74, 2.74, 4.51, 6.27, 7.01, 8.66], "uncorrected_energy_eV": [0.0, -0.69, -0.52, 0.47, 1.47, 1.62, 0.78], "lengths_angstrom": {"As103–N263": [3.04, 3.58, 3.46, 2.47, 2.03, 2.03, 2.02], "As108–Al163": [2.56, 2.56, 2.56, 2.55, 2.51, 2.54, 2.99], "Al163–H266": [5.26, 4.72, 4.17, 3.76, 2.89, 2.74, 1.62], "Al225–O246": [2.28, 2.28, 2.37, 2.6, 2.69, 2.68, 2.71], "N263–H266": [1.07, 2.68, 3.15, 2.63, 3.26, 3.22, 4.06]}}}, "hydrogen's_vibrations_in_r²SCAN": {"moving_atoms_with_all_others_held": ["H266"], "harmonic_modes_per_cm": {"start": [1159, 1225, 2441], "top": ["283i", 425, 730], "end": [606, 833, 1684]}, "zero_point_energy_to_add_eV": {"barrier": {"H": -0.228, "D": -0.161}, "reverse_barrier": {"H": -0.122, "D": -0.086}, "reaction_energy": {"H": -0.106, "D": -0.075}}}, "rates": {"about": "Estimates as (kT/h) exp(−barrier/kT), with any zero-point term above, and with no entropy or tunnelling. They are for atoms that already lie as at that end, so the supply of a reactant isn't in them. A barrier under 0.15 eV has none, nor has a path with no top between its ends, or an end that is held or that lies over a dip. The isotope ratio is from the harmonic partition functions of the modes above. An error of 0.1 eV is a factor of 18 at 125 °C, and of 6 at 400 °C.", "reverse at 125 °C": {"log10_per_second": {"HSE06": 3.5, "HISS": 1.6, "LC-ωPBE": -0.2, "r²SCAN": 3.7, "r²SCAN+rVV10": 4.0, "RPBE": 5.2}, "spread_in_decades": 5.4, "rate_over_that_with_D_for_every_moving_H": 2.7}, "reverse at 400 °C": {"log10_per_second": {"HSE06": 7.5, "HISS": 6.4, "LC-ωPBE": 5.4, "r²SCAN": 7.7, "r²SCAN+rVV10": 7.8, "RPBE": 8.6}, "spread_in_decades": 3.2, "rate_over_that_with_D_for_every_moving_H": 1.8}}, "electrons_in_HSE06": {"gap of In₀.₅Ga₀.₅As, eV": 0.52, "start": {"iao_charges": {"N263": -0.74, "H264": 0.3, "H265": 0.31, "H266": 0.28, "As103": -0.34}, "hirshfeld_spins": {"As105": 0.69}}, "top": {"iao_charges": {"N263": -0.72, "H264": 0.29, "H265": 0.3, "H266": -0.07, "As103": 0.18}, "hirshfeld_spins": {"H266": 0.21, "As108": 0.17, "Ga106": 0.16, "As105": 0.07}, "localised orbitals over the valence edge of In₀.₅Ga₀.₅As": [{"eV": -0.07, "spin": "up", "filling": 1.0, "largest_shares": {"H266": 0.19, "As108": 0.16, "Ga106": 0.14, "As105": 0.07}}, {"eV": 1.02, "spin": "down", "filling": 0.0, "largest_shares": {"H266": 0.19, "Ga106": 0.16, "As108": 0.13, "As105": 0.06}}]}, "end": {"iao_charges": {"N263": -0.72, "H264": 0.29, "H265": 0.3, "H266": -0.2, "As103": 0.18}, "hirshfeld_spins": {"As108": 0.56, "H266": 0.09}, "localised orbitals over the valence edge of In₀.₅Ga₀.₅As": [{"eV": 0.82, "spin": "down", "filling": 0.0, "largest_shares": {"As108": 0.44, "H266": 0.12}}]}}, "ends_in_HSE06": {"start": [{"atom": "N263", "bonds_angstrom": {"H265": 1.014, "H264": 1.017, "H266": 1.059, "Al250": 1.946}, "bond_angles_degrees": [95.4, 102.8, 105.2, 106.6, 120.9, 122.0]}, {"atom": "H264", "bonds_angstrom": {"N263": 1.017}}, {"atom": "H265", "bonds_angstrom": {"N263": 1.014}}, {"atom": "H266", "bonds_angstrom": {"N263": 1.059}}, {"atom": "As103", "bonds_angstrom": {"Ga107": 2.38, "Ga104": 2.472, "In91": 2.588}, "bond_angles_degrees": [100.6, 108.7, 118.1]}], "end": [{"atom": "N263", "bonds_angstrom": {"H264": 1.02, "H265": 1.023, "Al250": 1.982, "As103": 1.998}, "bond_angles_degrees": [98.1, 98.9, 104.0, 104.8, 114.5, 132.8]}, {"atom": "H264", "bonds_angstrom": {"N263": 1.02}}, {"atom": "H265", "bonds_angstrom": {"N263": 1.023}}, {"atom": "H266", "bonds_angstrom": {"Al163": 1.618}}, {"atom": "As103", "bonds_angstrom": {"N263": 1.998, "Ga107": 2.461, "Ga104": 2.666, "In91": 2.715}, "bond_angles_degrees": [81.8, 104.8, 106.0, 111.6, 122.7, 127.0]}]}, "near_atoms_in_HSE06_angstrom": {"start": {"H266": [0.52, -3.06, 0.88], "As108": [0.31, 1.78, -0.78], "Ga107": [1.75, -0.26, -0.99], "Al163": [-0.25, 2.12, 1.7], "O155": [1.47, 1.34, 1.94], "O211": [0.06, -0.89, 2.67], "As103": [0.46, -2.26, -0.95], "Al243": [1.7, -0.29, 2.34], "O115": [2.7, -0.78, 0.96], "N263": [0.7, -3.38, 1.88], "Al250": [-0.85, -2.49, 2.65], "O185": [-2.14, -2.44, 1.37], "H264": [1.64, -3.03, 2.05], "In91": [-1.18, -2.23, -2.95], "O252": [-2.72, 0.13, 2.63], "O203": [-2.14, 2.65, 1.64], "O161": [-0.57, 1.61, 3.47], "Al204": [-3.42, 1.43, 1.67], "H265": [0.77, -4.39, 1.82], "Al234": [4.06, -1.88, 1.21], "O113": [3.51, -3.49, 0.49], "O246": [-1.58, -4.13, 2.98], "Ga104": [2.25, -3.96, -0.94], "O176": [3.51, -2.78, 2.8], "Al160": [2.87, -2.17, 4.35], "O254": [1.4, -3.22, 4.76], "As105": [0.79, 6.2, -0.93], "Al147": [3.8, -4.54, 2.02], "Al125": [-1.1, -5.78, 3.04], "O199": [0.66, -5.87, 3.3], "O193": [3.04, -5.89, 1.25], "Al173": [1.66, -4.95, 4.37], "Al225": [-2.53, -4.44, 5.02], "O138": [3.32, -5.15, 3.82]}, "top, those over 0.1 Å from the start": {"H266": [0.0, 0.0, 0.0], "Ga107": [1.71, -0.4, -0.81], "As103": [0.71, -2.63, -0.96], "N263": [0.42, -3.02, 0.98], "Al250": [-0.91, -2.39, 2.29], "O185": [-2.3, -2.31, 1.16], "H264": [1.39, -2.94, 1.28], "In91": [-1.33, -2.27, -2.72], "H265": [0.27, -4.03, 0.91], "O246": [-1.48, -4.08, 2.57], "Ga104": [2.45, -4.61, -0.74], "O176": [3.61, -2.75, 2.82], "As105": [0.57, 6.18, -0.51], "Al125": [-1.04, -5.69, 2.87], "O199": [0.71, -5.81, 3.19], "O193": [3.2, -5.85, 1.07]}, "end, those over 0.1 Å from the start": {"H266": [-0.83, 0.86, 0.73], "As108": [0.59, 1.82, -1.09], "Ga107": [1.85, -0.34, -0.87], "Al163": [-0.33, 1.99, 1.78], "As103": [0.71, -2.52, -0.95], "N263": [0.4, -3.0, 0.96], "Al250": [-0.92, -2.39, 2.31], "O185": [-2.32, -2.3, 1.18], "H264": [1.37, -2.97, 1.28], "In91": [-1.31, -2.24, -2.74], "O252": [-2.82, 0.15, 2.69], "O203": [-2.22, 2.72, 1.73], "H265": [0.2, -4.0, 0.84], "O246": [-1.48, -4.09, 2.57], "Ga104": [2.44, -4.54, -0.78], "As105": [0.62, 6.17, -0.54], "Al125": [-1.04, -5.69, 2.9], "O199": [0.7, -5.85, 3.18], "O193": [3.18, -5.86, 1.09]}}, "other_routes_in_r²SCAN": ["Its top lies 1.07 eV under the given one's, and in it As103–N263 doesn't change as named."], "run_times": ["r²SCAN relaxation in our DFT code (262 atoms): 150 s on 16 vCPUs (AMD EPYC).", "r²SCAN single point with a search for lower states in our DFT code, 5 runs (261 to 265 atoms): 126 to 523 s each on 32 vCPUs (AMD EPYC, Intel Xeon).", "sketches of the reaction's routes from a model of springs: 4 s on 2 vCPUs (AMD EPYC).", "searches for saddles and their ends with a learned potential, and not DFT (265 atoms): 171 s on one shared H100.", "r²SCAN single point in our DFT code, 4 runs (265 atoms): 78 to 131 s each on 32 vCPUs (AMD EPYC).", "r²SCAN relaxation of a reaction's end in our DFT code, 9 runs (261 to 265 atoms): 210 to 834 s each on 32 vCPUs (AMD EPYC, AMD EPYC 9755, Intel Xeon).", "r²SCAN elastic band in our DFT code, 2 runs (265 atoms): 2,147 to 3,687 s each on 32 vCPUs (AMD EPYC).", "HSE06 relaxation in our DFT code (262 atoms): 30 s on one H200.", "HSE06 single point with a search for lower states in our DFT code (262 atoms): 59 s on one H200.", "HSE06 relaxation of a reaction's end in our DFT code, 3 runs (261 to 265 atoms): 638 to 3,355 s each on 32 vCPUs (AMD EPYC, AMD EPYC 9755).", "HSE06 elastic band in our DFT code (265 atoms): 543 s on one H100.", "HSE06 single point with a search for lower states in our DFT code, 4 runs (261 to 265 atoms): 55 to 77 s each on one H100.", "HISS single point with a search for lower states in our DFT code, 5 runs (261 to 265 atoms): 74 to 94 s each on one H100.", "RPBE single point with a search for lower states in our DFT code, 5 runs (261 to 265 atoms): 182 to 350 s each on 32 vCPUs (AMD EPYC, Intel Xeon).", "r²SCAN+rVV10 single point with a search for lower states in our DFT code, 5 runs (261 to 265 atoms): 180 to 512 s each on 32 vCPUs (AMD EPYC, AMD EPYC 9755, Intel Xeon).", "LC-ωPBE single point with a search for lower states in our DFT code, 5 runs (261 to 265 atoms): 123 to 187 s each on one H100.", "r²SCAN displacements of hydrogen in our DFT code, 3 runs (265 atoms): 509 to 1,054 s each on 32 vCPUs (AMD EPYC, AMD EPYC 9755, Intel Xeon)."]}